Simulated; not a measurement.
{"formula": "NaTiF4", "space_group": "Pbcn", "property": "dielectric response", "method": {"name": "r²SCAN+U (U = 1.4 eV on Ti) finite displacements for the vibrations and the Born charges, by forces and Berry phases, and HSE06 perturbation theory for the electronic permittivity, at 0 K, in its magnetic order", "program": "dft", "known_error": "In our tests of this method on magnetic insulators in which HSE06 gave a value, most of them with a U, the electronic permittivity was typically 5% from the measured one (12 crystals, whose mean errors reached 10%), and the static one typically 7% (15, many measured at room temperature, whose mean errors reached 21%)."}, "notes": ["Perturbation theory here doesn't take r²SCAN with spin, so the electronic permittivity is HSE06's, on the same structure.", "The indices and the reflectance, at normal incidence, hold well below the gap and above the vibrations, and the polarisability is by Clausius and Mossotti's relation. A single permittivity is a mean over directions, and the single index and the reflectance follow from the mean electronic permittivity. The principal indices are listed lowest first, and the birefringence is their spread.", "Tensors have x along a and y in the plane of a and b, and a Born tensor is that of the atom at its site's listed position, with a row for each direction of the field. An element's sites are numbered in the structure's order.", "The listed frequencies are harmonic, at Γ and transverse, with each degenerate set given once. Stability away from Γ wasn't calculated.", "The remaining notes are on the crystal's structure and ground state.", "In our tests on five chlorides and bromides, the gap in r²SCAN with a U was up to 1.5 eV too narrow. We have tested no fluoride, whose gap may be several eV too narrow.", "r²SCAN+U can choose the wrong magnetic order, or give one to a crystal that really has none.", "A U can give moments to a compound with one d electron that really has none, as it does the metal SrVO₃, and VO₂, whose ions really pair."], "values": {"static_permittivity": 6.51, "electronic_permittivity": 2.08, "ionic_permittivity": 4.43, "refractive_index": 1.44, "principal_refractive_indices": [1.437, 1.445, 1.448], "birefringence": 0.011, "reflectance_below_the_gap": 0.033, "electronic_polarisability_Å3_per_formula_unit": 5.02, "static_permittivity_tensor": [[6.3, 0, 0], [0, 6.31, 0], [0, 0, 6.92]], "electronic_permittivity_tensor": [[2.09, 0, 0], [0, 2.1, 0], [0, 0, 2.06]], "born_charges_e": [{"site": "Na", "mean": 1.11, "tensor": [[1.04, -0.11, 0.01], [0, 1.01, 0.02], [0.12, 0.05, 1.28]]}, {"site": "Ti", "mean": 3.34, "tensor": [[3.38, 0, -0.11], [0, 3.42, 0], [-0.41, 0, 3.21]]}, {"site": "F1", "mean": -1.08, "tensor": [[-0.97, -0.01, 0.42], [-0.03, -0.78, -0.04], [0.41, -0.08, -1.49]]}, {"site": "F2", "mean": -1.14, "tensor": [[-1.24, 0.72, 0.04], [0.71, -1.43, -0.02], [0.04, 0, -0.76]]}], "infrared_active_frequencies_cm-1": [47, 106, 113, 117, 126, 129, 131, 165, 172, 174, 176, 222, 225, 227, 247, 247, 263, 266, 272, 300, 303, 318, 402, 441, 444, 447, 556, 565, 576], "permittivity_that_each_adds": [0.46, 0.03, 0.0, 0.12, 0.53, 0.36, 0.36, 0.0, 0.04, 0.0, 0.08, 0.2, 0.09, 0.1, 0.02, 0.08, 0.17, 0.13, 0.24, 0.04, 0.14, 0.13, 0.04, 0.41, 0.31, 0.01, 0.0, 0.08, 0.26], "other_optical_frequencies_cm-1": [63, 73, 76, 101, 112, 120, 132, 142, 144, 149, 162, 193, 202, 202, 208, 211, 225, 235, 238, 240, 247, 248, 252, 271, 281, 301, 304, 387, 395, 402, 441, 443, 447, 452, 469, 539, 550, 570, 570, 676], "highest_polar_longitudinal_frequency_cm-1": 691}, "structure": {"cell": {"a": 4.961, "b": 5.801, "c": 11.009}, "sites": [["Na", "4a", 0, 0, 0], ["Ti", "4c", 0, 0.3334, 0.25], ["F", "8d", 0.1794, 0.3097, 0.0991], ["F", "8d", 0.2447, 0.0757, 0.3159]], "relaxed_in": "r²SCAN+U (U = 1.4 eV on Ti)", "starting_structure": "a measured one from the Crystallography Open Database"}, "ground_state": {"method": "r²SCAN+U", "program": "dft", "energy_above_hull_meV_per_atom": 0, "magnetic_order": "antiferromagnetic"}, "notes_on_the_results": {"notes": ["Of the 4.43 that the ions add to the mean permittivity, 0.53 comes from the vibration at 126 cm⁻¹ (kinetic energy 53% F, 36% Na and 12% Ti), 0.46 from that at 47 cm⁻¹ (72% F and 27% Na) and 0.41 from that at 441 cm⁻¹ (78% F and 21% Ti). The polar vibrations' mean frequency, weighted by what each adds and taken over inverse squares, is 116 cm⁻¹.", "The lowest optical vibration's kinetic energy is 72% F and 27% Na, and the highest one's 52% F and 48% Ti.", "The structure's symmetry forbids piezoelectricity.", "For comparison, the crystal was relaxed again and calculated wholly in PBEsol, with a U of 4 eV on Ti. Its volume there is 2.0% larger. Its gap on the k-mesh is then 3.40 eV. That gives a mean electronic permittivity of 2.19 and a static one of 6.85, with the lowest vibration at 47 cm⁻¹. That relaxation, and any run in PBEsol with phonons or Berry phases, count in this record's times, but not in its values."]}, "run_times": {"this_property": ["r²SCAN+U finite-difference Γ-point phonons with their ground state (24 atoms, 48 k-points, spin-polarised): 26 s on one H100 GPU.", "r²SCAN+U single point with Berry-phase polarisation, 9 runs (24 atoms, 90 k-points, spin-polarised): 19 to 51 s each on 16 vCPUs, summing to 5.5 min.", "r²SCAN+U single point with Berry-phase polarisation (24 atoms, 90 k-points, spin-polarised): 4 s on one H100 GPU.", "r²SCAN+U single point with Berry-phase polarisation, 9 runs (24 atoms, 90 k-points, spin-polarised): 55 s to 9.2 min each on 4 vCPUs, summing to 27 min.", "HSE06 single point (24 atoms, 18 k-points, spin-polarised): 4.9 min on 16 vCPUs (AMD EPYC).", "HSE06 DFPT permittivity and Born charges with their ground state (24 atoms, 18 k-points, further k-points of its own for the field's response, spin-polarised): 3.5 min on 32 vCPUs (AMD EPYC).", "PBEsol+U single point, 5 runs (24 atoms, spin-polarised): from 11 s (18 k-points, light settings) to 64 s (120 k-points) on 4 vCPUs, summing to 2.6 min.", "PBEsol+U search for the lowest filling of the orbitals, 2 runs (24 atoms, 8 k-points, spin-polarised, light settings): 16 s to 2.2 min each on 4 vCPUs (Intel Xeon).", "PBEsol+U relaxation (24 atoms, 36 k-points, spin-polarised, 6 steps): 50 s on 4 vCPUs (Intel Xeon 6975P-C).", "PBEsol+U single point with band energies (24 atoms, 120 k-points, bands at 71 k-points, spin-polarised): 4 s on one H100 GPU.", "PBEsol+U single point with band energies (24 atoms, 120 k-points, bands at 16 k-points, spin-polarised): 74 s on 4 vCPUs (Intel Xeon Platinum 8259CL).", "PBEsol+U DFPT Γ-point phonons, permittivity and Born charges with their ground state (24 atoms, 36 k-points, further k-points of its own for the field's response, spin-polarised): 11 s on one H100 GPU.", "Together these used 6.9 vCPU-hours and 45 s of an H100."]}}